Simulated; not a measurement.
{"formula": "Mg2ScO2(PO4)", "space_group": "C2/c", "property": "refractive index and optical absorption", "method": {"name": "r²SCAN by independent particles, moved to HSE06's gap, without excitons, local fields, phonons or spin–orbit coupling", "program": "dft", "known_error": "In our tests on 54 crystals with direct gaps over 1.2 eV, it missed the refractive index measured below the gap by 3% on average, while Abbe numbers were about a quarter too high, and absorption near the edge was often only half the measured."}, "notes": ["The onsets share the error of HSE06's gap. In our tests on 19 crystals other than halides to which it gave over 6 eV, HSE06 missed the measured gap, mostly an edge of absorption, by 0.65 eV on average, and was usually too narrow.", "Coordinates of k are in the reciprocal axes of the conventional cell.", "The remaining notes are on the crystal's structure and ground state.", "The gap in r²SCAN is typically 20 to 30% too narrow, by our tests."], "structure": {"cell": {"a": 11.115, "b": 6.501, "c": 6.567, "beta": 105.45}, "sites": [["Mg", "8f", 0.2238, 0.0874, 0.1314], ["Sc", "4e", 0, 0.7736, 0.25], ["P", "4e", 0, 0.3295, 0.25], ["O", "8f", 0.0374, 0.1907, 0.0884], ["O", "8f", 0.1055, 0.4752, 0.3603], ["O", "8f", 0.1808, 0.1346, 0.8105]], "relaxed_in": "r²SCAN", "starting_structure": "a calculated one from the Alexandria database"}, "values": {"refractive_index_at_long_wavelengths": 1.7, "electronic_permittivity": 2.89, "refractive_index_at_589_nm": 1.72, "refractive_index_at_589_nm_by_polarisation": {"at 3° from c": 1.68, "along b": 1.7, "nearly perpendicular to the bc plane": 1.78}, "birefringence_at_long_wavelengths": 0.088, "birefringence_at_589_nm": 0.094, "abbe_number": 55, "onset_of_direct_absorption_at_1_per_μm_eV": 6.64, "onset_above_band_gap_eV": 0.14, "onset_of_direct_absorption_at_10_per_μm_eV": 6.82, "direct_absorption_at_589_nm_per_μm": 0, "efficiency_of_an_ideal_solar_cell_0.5_μm_thick_by_direct_absorption_percent": 0.0}, "ground_state": {"method": "r²SCAN", "program": "dft", "energy_above_hull_meV_per_atom": 81, "magnetic_order": "none"}, "notes_on_the_results": {"notes": ["Every transition is moved up by 1.26 eV, which makes the least direct gap 6.61 eV, as in HSE06. The band gap in HSE06 is 6.50 eV, and without phonons nothing is absorbed between the two.", "The transition across r²SCAN's least direct gap, at a point near k = (0, 0.41, 0), is weak: its Kane energy 2|p|²/m is 0.03 eV, as a mean over polarisations. The first transition at that point whose mean Kane energy is 1 eV or more lies 1.69 eV higher.", "Some polarisation reaches 1 per μm at 6.62 eV, and at 6.75 eV all of them do, a spread of 0.12 eV. The first polarisation lies along b and the last at 36° from c, 90° apart.", "Up to 14 eV, the mean ε₂, smoothed by 0.1 eV, has peaks of 2.7 at 7.7 eV, 2.9 at 8.4 eV, 3.7 at 9.2 eV and 2.9 at 12.5 eV."]}, "run_times": {"this_property": ["HSE06 single point with band energies (20 atoms, 3×3×3 k-mesh, bands at 9 k-points): 16 s on 16 vCPUs (AMD EPYC).", "r²SCAN single point with independent-particle optics (20 atoms, 72 k-points, 135 bands, k·p interpolation between the k-points): 76 s on 4 vCPUs (AMD EPYC).", "r²SCAN single point with independent-particle optics (20 atoms, 72 k-points, 1 k-point for the optics, 45 empty bands): 21 s on 4 vCPUs (AMD EPYC).", "Together these used 11 vCPU-minutes."]}}